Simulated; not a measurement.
{"material": "amorphous Zn₀.₉Ti₀.₁O₁.₁ on monolayer MoS₂", "family": "amorphous insulators on monolayer channels", "design": {"channel": "MoS2", "host": "Zn", "guest": "Ti", "share": 0.1, "nitrogen": 0}, "what": "one periodic stack of amorphous Zn₀.₉Ti₀.₁O₁.₁ and monolayer MoS₂, with two interfaces", "formula": "Mo12Ti7Zn63H8O81S24", "method": "A stack is periodic, with one perfect trigonal prismatic sheet of 12 formula units between the two faces of a film of the insulator. The film was melted and quenched alone by the learned potential PET-MAD, with every mass set to 25 u, and four hydrogens on each face, which extra anions balance (two H₂O in an oxide). Restraints kept it within 21 Å, the anions apart, and each hydrogen on an anion near its face. That potential, with D3's dispersion, laid the sheet on the film and set the stack's height. Then r²SCAN+rVV10 relaxed its atoms for up to about eight steps at Γ, and r²SCAN at one other k-point lined up the sheet and the film's middle by the potentials at their atoms. The insulator's edges are medians over 6 cells of the glass alone, which PET-MAD quenched and r²SCAN relaxed. They are from PBE0 with 1/ε∞ of exact exchange, in one snapshot of PET-MAD's zero-point and 300 K vibrations. The sheet is cut from the 2H crystal, as r²SCAN+rVV10 relaxes that. Its edges are the free sheet's in HSE06, each moved as spin–orbit coupling moves r²SCAN's. The code is our DFT code, but for the crystal, the spin–orbit shifts and the glass's ε∞, which are VASP's.", "check_against_measurements": {"summary": "This method failed its check, against 20 barriers for holes by photoemission on MoS₂ and WS₂ of one or more layers. A change of insulator was 1.31 eV off (root mean square), where 0.5 was allowed and predicting no change gives 1.28. The values were 1.0 eV off, and the worst, one each of TiO₂ and ZnO, 2.5 eV. Three changes of channel on silica were 0.95 eV off, against 0.57. Six conduction edges by internal photoemission were from 0.4 eV too low to 1.4 eV too high. These figures are from before hydrogen was tethered to the anions in the melt. The channel's gap, which the barrier for electrons subtracts, is unchecked, as are the density, the permittivity and the bonds.", "properties": {}}, "caveats": ["The barriers rest on the dipoles of the film's faces, which the potential and the assumed amount of hydrogen set, and the standard errors leave that out. The potential feels no long-range field, and nothing keeps a film unpolarised. So a stack's barriers are for the film's middle, between faces whose own can differ by 2 eV. An insulator that is grown on a sheet may meet it quite differently, and its screening of the sheet's gap isn't included.", "A stack has a gap if r²SCAN gives it over 0.3 eV at its one k-point. The others are averaged in, and the mean is unsound if they are the majority.", "By our own rule, a cell is partly crystallised if its cations' strongest Bragg peak is over half a perfect crystal's. Glassy ones have 0.15 to 0.4 of it, and some lie between.", "The hybrid's gaps of these glasses can miss those of real films by about 2 eV either way. Silica's is 9.9 eV against a measured 8.9 (Afanas'ev and Stesmans, 2000).", "The quick quench leaves defects in some films, such as molecules of water, or silicon with under four anions."], "against_photoemission": "This very pair wasn't compared. In the check's ZnO on multilayer MoS₂, the barrier for holes is 2.50 eV below one group's measured value. This design may miss by another amount.", "this_stack": {"electron_barrier_ev": 1.235, "hole_barrier_ev": 0.057, "r2scan_gap_at_one_k_point_ev": 0.985}, "mean_of_all_stacks": {"electron_barrier_ev": 0.715, "hole_barrier_ev": 0.578, "percent_with_a_gap": 100.0}, "partly_crystallised": false, "strongest_bragg_peak_of_the_cations": 0.23, "closest_pair_across_without_hydrogen": {"atoms": "S–Zn", "angstrom": 2.78}, "hydrogens_on_no_anion": 0, "oxygens_with_two_or_more_hydrogens": 0, "quench_ps": 16.5, "structure_from_learned_potential": {"lattice_angstrom": [[11.0, 0.0, 0.0], [-5.5, 9.526, 0.0], [0.0, 0.0, 27.053]], "sites_fractional": [["Mo", 0.1601, 0.6639, 0.0562], ["S", 0.826, 0.3311, 0.9989], ["S", 0.8272, 0.3331, 0.1141], ["Mo", 0.3247, 0.9966, 0.0574], ["S", 0.993, 0.6658, 0.999], ["S", 0.9942, 0.6652, 0.1131], ["Mo", 0.1582, 0.166, 0.0574], ["S", 0.8251, 0.8315, 0.9995], ["S", 0.8246, 0.831, 0.1146], ["Mo", 0.3257, 0.4979, 0.0567], ["S", 0.9924, 0.1645, 0.9995], ["S", 0.9916, 0.1658, 0.1146], ["Mo", 0.4933, 0.8306, 0.0567], ["S", 0.1593, 0.4972, 0.9988], ["S", 0.1592, 0.4982, 0.114], ["Mo", 0.492, 0.3323, 0.057], ["S", 0.1569, 0.9983, 0.0005], ["S", 0.1564, 0.9979, 0.1147], ["Mo", 0.6588, 0.6645, 0.057], ["S", 0.3251, 0.3304, 0.9995], ["S", 0.3256, 0.3325, 0.1145], ["Mo", 0.8258, 0.9981, 0.0571], ["S", 0.4929, 0.6642, 0.9993], ["S", 0.4921, 0.6644, 0.1144], ["Mo", 0.6594, 0.1649, 0.057], ["S", 0.3271, 0.8312, 0.9998], ["S", 0.3271, 0.8294, 0.1138], ["Mo", 0.8259, 0.4983, 0.0563], ["S", 0.4931, 0.1659, 0.0002], ["S", 0.4904, 0.1646, 0.1137], ["Mo", 0.9905, 0.8307, 0.057], ["S", 0.6585, 0.4982, 0.9993], ["S", 0.6597, 0.4986, 0.1144], ["Mo", 0.993, 0.3315, 0.0566], ["S", 0.6598, 0.9986, 0.9994], ["S", 0.6588, 0.9978, 0.1145], ["Zn", 0.8619, 0.9991, 0.545], ["O", 0.9024, 0.8487, 0.5488], ["O", 0.6774, 0.7862, 0.7965], ["Zn", 0.5121, 0.1405, 0.5433], ["O", 0.1034, 0.9396, 0.3527], ["O", 0.8018, 0.8209, 0.6582], ["O", 0.4831, 0.5454, 0.3946], ["O", 0.3433, 0.0221, 0.9104], ["O", 0.5054, 0.2599, 0.4791], ["Zn", 0.533, 0.2893, 0.3125], ["Zn", 0.398, 0.3278, 0.6183], ["O", 0.4188, 0.0969, 0.8179], ["Zn", 0.2554, 0.0741, 0.8613], ["O", 0.7699, 0.2784, 0.4559], ["Zn", 0.4262, 0.6956, 0.3916], ["Ti", 0.3263, 0.3986, 0.3548], ["Zn", 0.1336, 0.7074, 0.236], ["O", 0.3657, 0.6394, 0.7435], ["O", 0.8052, 0.6804, 0.333], ["Zn", 0.6523, 0.9152, 0.3126], ["O", 0.2572, 0.8944, 0.2107], ["O", 0.2517, 0.5218, 0.3551], ["Zn", 0.1942, 0.0972, 0.2991], ["O", 0.5275, 0.7213, 0.3113], ["Zn", 0.1253, 0.3048, 0.6833], ["O", 0.3327, 0.8091, 0.3445], ["O", 0.1165, 0.9108, 0.6381], ["Zn", 0.5299, 0.4313, 0.4344], ["O", 0.0553, 0.6558, 0.4033], ["O", 0.0851, 0.4167, 0.8217], ["Zn", 0.3338, 0.6625, 0.2987], ["Zn", 0.9724, 0.5435, 0.6668], ["O", 0.7256, 0.9764, 0.5955], ["Zn", 0.4989, 0.5596, 0.5369], ["Zn", 0.7562, 0.3245, 0.3788], ["Zn", 0.0657, 0.0071, 0.6917], ["Zn", 0.9928, 0.0466, 0.8134], ["Zn", 0.2432, 0.5495, 0.4955], ["O", 0.0231, 0.3989, 0.7009], ["O", 0.8946, 0.8128, 0.4436], ["Zn", 0.7057, 0.9948, 0.7887], ["O", 0.1753, 0.6716, 0.6689], ["O", 0.2867, 0.9507, 0.4173], ["O", 0.5578, 0.1792, 0.3719], ["O", 0.3061, 0.4075, 0.5171], ["Zn", 0.034, 0.6231, 0.552], ["O", 0.1952, 0.1771, 0.8246], ["O", 0.4965, 0.9941, 0.4897], ["O", 0.6816, 0.1618, 0.764], ["Ti", 0.7671, 0.7797, 0.7427], ["O", 0.072, 0.697, 0.3054], ["Zn", 0.1489, 0.6017, 0.8377], ["O", 0.897, 0.5908, 0.6086], ["Zn", 0.2638, 0.5889, 0.6248], ["O", 0.3497, 0.715, 0.4564], ["Zn", 0.0811, 0.4907, 0.3949], ["O", 0.5056, 0.3405, 0.7648], ["Zn", 0.4511, 0.0086, 0.3356], ["Zn", 0.7974, 0.6936, 0.5031], ["Zn", 0.9245, 0.8728, 0.3111], ["Zn", 0.6961, 0.4395, 0.6018], ["Zn", 0.8842, 0.284, 0.8284], ["Zn", 0.1963, 0.0634, 0.4098], ["O", 0.2386, 0.6102, 0.2373], ["O", 0.6088, 0.8568, 0.4115], ["O", 0.4626, 0.7179, 0.6354], ["Zn", 0.4855, 0.1093, 0.4353], ["O", 0.7492, 0.165, 0.6543], ["O", 0.626, 0.5271, 0.4966], ["Zn", 0.8214, 0.9337, 0.418], ["Zn", 0.6056, 0.6626, 0.644], ["Zn", 0.2303, 0.8666, 0.684], ["O", 0.5651, 0.5149, 0.5978], ["O", 0.4494, 0.9905, 0.5939], ["Zn", 0.6096, 0.275, 0.8047], ["Zn", 0.4719, 0.8002, 0.7007], ["Zn", 0.5192, 0.8619, 0.5849], ["O", 0.3497, 0.1699, 0.572], ["Zn", 0.0648, 0.831, 0.7764], ["Ti", 0.7947, 0.0004, 0.6594], ["O", 0.6039, 0.2085, 0.2164], ["O", 0.7645, 0.9994, 0.4849], ["Zn", 0.8033, 0.2117, 0.5851], ["O", 0.9855, 0.1136, 0.6602], ["O", 0.9522, 0.2127, 0.5455], ["O", 0.2668, 0.7364, 0.8826], ["O", 0.1546, 0.1006, 0.478], ["Zn", 0.899, 0.2174, 0.4716], ["Zn", 0.4358, 0.035, 0.2346], ["O", 0.0574, 0.9069, 0.8433], ["O", 0.8969, 0.1951, 0.2745], ["Ti", 0.5707, 0.8775, 0.4766], ["Zn", 0.607, 0.6109, 0.3332], ["Zn", 0.2526, 0.9658, 0.5844], ["Zn", 0.2778, 0.8369, 0.474], ["Zn", 0.8194, 0.2777, 0.7154], ["Zn", 0.5437, 0.1153, 0.6533], ["O", 0.8148, 0.4559, 0.7119], ["O", 0.0917, 0.664, 0.7805], ["O", 0.2008, 0.9857, 0.7353], ["O", 0.8852, 0.5601, 0.5035], ["Zn", 0.4763, 0.7106, 0.8065], ["Ti", 0.7281, 0.3991, 0.4859], ["Zn", 0.9237, 0.7834, 0.6149], ["O", 0.5025, 0.8948, 0.8141], ["O", 0.8363, 0.9803, 0.3383], ["O", 0.1484, 0.2389, 0.3273], ["Zn", 0.734, 0.2182, 0.2678], ["O", 0.4549, 0.4133, 0.3098], ["O", 0.7225, 0.4643, 0.4151], ["O", 0.6779, 0.9201, 0.7136], ["Zn", 0.4277, 0.4874, 0.7432], ["O", 0.0924, 0.4023, 0.4557], ["Ti", 0.9645, 0.1849, 0.3438], ["Zn", 0.0509, 0.9072, 0.497], ["O", 0.9325, 0.6455, 0.2244], ["Zn", 0.3306, 0.2406, 0.5097], ["O", 0.6089, 0.5984, 0.7114], ["O", 0.8643, 0.6969, 0.7644], ["Zn", 0.3142, 0.179, 0.7636], ["O", 0.5797, 0.0205, 0.2828], ["O", 0.9341, 0.9578, 0.7478], ["O", 0.5502, 0.2972, 0.6504], ["O", 0.16, 0.5476, 0.5615], ["Zn", 0.8686, 0.6552, 0.4024], ["Ti", 0.161, 0.798, 0.3604], ["O", 0.1596, 0.8287, 0.5284], ["O", 0.968, 0.138, 0.4123], ["O", 0.7955, 0.394, 0.8299], ["O", 0.2481, 0.3146, 0.7363], ["O", 0.7362, 0.3748, 0.3045], ["O", 0.3085, 0.2758, 0.4059], ["Zn", 0.1663, 0.5719, 0.7353], ["Zn", 0.4741, 0.0177, 0.764], ["O", 0.3723, 0.1105, 0.2917], ["Zn", 0.8768, 0.5333, 0.7799], ["O", 0.9302, 0.3255, 0.36], ["O", 0.0304, 0.9913, 0.2555], ["Zn", 0.8659, 0.568, 0.2912], ["O", 0.5366, 0.7541, 0.5285], ["O", 0.2527, 0.389, 0.6258], ["O", 0.8641, 0.1053, 0.8301], ["Zn", 0.6262, 0.4225, 0.7082], ["Zn", 0.1513, 0.2658, 0.4484], ["O", 0.7044, 0.303, 0.5543], ["Zn", 0.1401, 0.3457, 0.5658], ["Zn", 0.2068, 0.3502, 0.8074], ["O", 0.4044, 0.5123, 0.8228], ["Zn", 0.1182, 0.9422, 0.2093], ["Zn", 0.4103, 0.9369, 0.8636], ["O", 0.4307, 0.955, 0.6979], ["H", 0.6328, 0.2266, 0.1825], ["H", 0.8832, 0.5935, 0.1954], ["H", 0.3008, 0.6313, 0.2095], ["H", 0.9091, 0.136, 0.2509], ["H", 0.9965, 0.8333, 0.8655], ["H", 0.4692, 0.4883, 0.8375], ["H", 0.2821, 0.9587, 0.9354], ["H", 0.2726, 0.7025, 0.9148]]}, "structure_after_r2scan": {"lattice_angstrom": [[11.0, 0.0, 0.0], [-5.5, 9.526, 0.0], [0.0, 0.0, 27.053]], "sites_fractional": [["Mo", 0.116, 0.6185, 0.0548], ["S", 0.7811, 0.2843, 0.997], ["S", 0.784, 0.2871, 0.1119], ["Mo", 0.2816, 0.9517, 0.0563], ["S", 0.949, 0.6196, 0.997], ["S", 0.9478, 0.6168, 0.1115], ["Mo", 0.1147, 0.1189, 0.0559], ["S", 0.7818, 0.7858, 0.9975], ["S", 0.7813, 0.7854, 0.1132], ["Mo", 0.2818, 0.4521, 0.0552], ["S", 0.9491, 0.1182, 0.9974], ["S", 0.948, 0.1196, 0.1132], ["Mo", 0.4486, 0.7856, 0.0554], ["S", 0.1162, 0.4524, 0.9968], ["S", 0.1152, 0.452, 0.1128], ["Mo", 0.4485, 0.2857, 0.0558], ["S", 0.1153, 0.9524, 0.9985], ["S", 0.1132, 0.9511, 0.114], ["Mo", 0.6153, 0.6188, 0.0552], ["S", 0.2815, 0.2846, 0.9978], ["S", 0.2818, 0.2862, 0.1135], ["Mo", 0.782, 0.9525, 0.0553], ["S", 0.4485, 0.6192, 0.9975], ["S", 0.4484, 0.6185, 0.113], ["Mo", 0.6149, 0.1189, 0.0555], ["S", 0.2825, 0.7869, 0.9983], ["S", 0.2816, 0.7837, 0.1133], ["Mo", 0.781, 0.4516, 0.0543], ["S", 0.4482, 0.1191, 0.9986], ["S", 0.4475, 0.1183, 0.1134], ["Mo", 0.9477, 0.7854, 0.0554], ["S", 0.6137, 0.4515, 0.9972], ["S", 0.6163, 0.4526, 0.113], ["Mo", 0.9493, 0.2856, 0.0546], ["S", 0.6149, 0.9525, 0.9976], ["S", 0.6152, 0.9523, 0.1133], ["Zn", 0.8696, 0.0095, 0.5453], ["O", 0.9119, 0.8605, 0.5497], ["O", 0.6928, 0.7928, 0.796], ["Zn", 0.5222, 0.1525, 0.5445], ["O", 0.1143, 0.9543, 0.3531], ["O", 0.8094, 0.8302, 0.6586], ["O", 0.4942, 0.5601, 0.3948], ["O", 0.3091, 0.9753, 0.9079], ["O", 0.5162, 0.2729, 0.4798], ["Zn", 0.5438, 0.3066, 0.3129], ["Zn", 0.409, 0.3399, 0.619], ["O", 0.442, 0.1054, 0.8238], ["Zn", 0.2664, 0.074, 0.8584], ["O", 0.7767, 0.2896, 0.4558], ["Zn", 0.4308, 0.7013, 0.3961], ["Ti", 0.3346, 0.4105, 0.3549], ["Zn", 0.1597, 0.7236, 0.2418], ["O", 0.374, 0.6462, 0.7429], ["O", 0.8153, 0.6949, 0.3338], ["Zn", 0.6557, 0.9301, 0.3203], ["O", 0.2621, 0.9059, 0.2108], ["O", 0.2625, 0.537, 0.3572], ["Zn", 0.201, 0.1114, 0.2977], ["O", 0.5441, 0.7369, 0.3075], ["Zn", 0.133, 0.3111, 0.6822], ["O", 0.3398, 0.8245, 0.3433], ["O", 0.1274, 0.9213, 0.6395], ["Zn", 0.5401, 0.444, 0.4342], ["O", 0.0645, 0.6718, 0.4046], ["O", 0.095, 0.4264, 0.8098], ["Zn", 0.3506, 0.678, 0.3014], ["Zn", 0.9834, 0.556, 0.6679], ["O", 0.7343, 0.9873, 0.596], ["Zn", 0.507, 0.5703, 0.5368], ["Zn", 0.767, 0.3404, 0.3787], ["Zn", 0.0755, 0.0177, 0.6919], ["Zn", 0.0066, 0.0567, 0.8122], ["Zn", 0.2502, 0.5647, 0.4983], ["O", 0.0323, 0.4074, 0.698], ["O", 0.9036, 0.8275, 0.4448], ["Zn", 0.7223, 0.9984, 0.7898], ["O", 0.1863, 0.6839, 0.6722], ["O", 0.2991, 0.9657, 0.4171], ["O", 0.5679, 0.1982, 0.3718], ["O", 0.3128, 0.4175, 0.5165], ["Zn", 0.0421, 0.6339, 0.5533], ["O", 0.2103, 0.1852, 0.8244], ["O", 0.507, 0.0084, 0.4903], ["O", 0.706, 0.1767, 0.7685], ["Ti", 0.7801, 0.7902, 0.7403], ["O", 0.0799, 0.706, 0.3069], ["Zn", 0.1623, 0.6044, 0.8374], ["O", 0.9064, 0.602, 0.6102], ["Zn", 0.2707, 0.599, 0.6274], ["O", 0.3565, 0.7281, 0.4586], ["Zn", 0.0911, 0.507, 0.3965], ["O", 0.5183, 0.3477, 0.7672], ["Zn", 0.4564, 0.0256, 0.3365], ["Zn", 0.8061, 0.7055, 0.5043], ["Zn", 0.9306, 0.8899, 0.3149], ["Zn", 0.7061, 0.4507, 0.6031], ["Zn", 0.8909, 0.29, 0.822], ["Zn", 0.2065, 0.0787, 0.4104], ["O", 0.2506, 0.6147, 0.2398], ["O", 0.6105, 0.8744, 0.4099], ["O", 0.4704, 0.7284, 0.6357], ["Zn", 0.4997, 0.1249, 0.4356], ["O", 0.7574, 0.1736, 0.6551], ["O", 0.6353, 0.5387, 0.4963], ["Zn", 0.8357, 0.9529, 0.4198], ["Zn", 0.6138, 0.6733, 0.6435], ["Zn", 0.2428, 0.8792, 0.6858], ["O", 0.5752, 0.526, 0.5973], ["O", 0.4582, 0.0003, 0.5948], ["Zn", 0.6247, 0.2884, 0.8083], ["Zn", 0.4786, 0.8116, 0.7009], ["Zn", 0.5279, 0.8712, 0.5848], ["O", 0.3609, 0.1812, 0.5728], ["Zn", 0.0809, 0.8406, 0.7762], ["Ti", 0.8036, 0.0109, 0.66], ["O", 0.6113, 0.2119, 0.2132], ["O", 0.7738, 0.0106, 0.4843], ["Zn", 0.8128, 0.2222, 0.5861], ["O", 0.9954, 0.1223, 0.6584], ["O", 0.9612, 0.2237, 0.5458], ["O", 0.2909, 0.7186, 0.885], ["O", 0.1658, 0.1141, 0.4785], ["Zn", 0.9108, 0.2355, 0.4727], ["Zn", 0.4393, 0.0482, 0.2356], ["O", 0.0598, 0.9132, 0.8419], ["O", 0.9031, 0.2057, 0.2762], ["Ti", 0.58, 0.8915, 0.4763], ["Zn", 0.6174, 0.6263, 0.3335], ["Zn", 0.2624, 0.9771, 0.5855], ["Zn", 0.2889, 0.8545, 0.4752], ["Zn", 0.8306, 0.2872, 0.7152], ["Zn", 0.553, 0.1262, 0.6537], ["O", 0.8253, 0.464, 0.7134], ["O", 0.1046, 0.6756, 0.7836], ["O", 0.212, 0.9996, 0.7366], ["O", 0.8938, 0.5725, 0.5046], ["Zn", 0.4913, 0.7148, 0.8041], ["Ti", 0.737, 0.4113, 0.487], ["Zn", 0.9341, 0.7949, 0.6157], ["O", 0.5177, 0.8996, 0.8136], ["O", 0.8452, 0.9976, 0.3431], ["O", 0.1582, 0.2544, 0.3277], ["Zn", 0.739, 0.2279, 0.2686], ["O", 0.4644, 0.4284, 0.3102], ["O", 0.7328, 0.478, 0.4152], ["O", 0.6847, 0.9278, 0.7139], ["Zn", 0.4324, 0.4983, 0.7382], ["O", 0.1018, 0.4195, 0.4574], ["Ti", 0.9748, 0.202, 0.346], ["Zn", 0.061, 0.9211, 0.4981], ["O", 0.9598, 0.6925, 0.2236], ["Zn", 0.3425, 0.2523, 0.5106], ["O", 0.6174, 0.6061, 0.711], ["O", 0.8839, 0.712, 0.7589], ["Zn", 0.3284, 0.1919, 0.7622], ["O", 0.587, 0.0345, 0.2855], ["O", 0.9402, 0.9733, 0.7461], ["O", 0.5596, 0.3087, 0.6517], ["O", 0.1674, 0.5582, 0.564], ["Zn", 0.8768, 0.6697, 0.4037], ["Ti", 0.1714, 0.8136, 0.3622], ["O", 0.1689, 0.8411, 0.5294], ["O", 0.9838, 0.1602, 0.414], ["O", 0.8123, 0.4105, 0.8319], ["O", 0.2601, 0.3221, 0.7344], ["O", 0.7464, 0.3921, 0.3014], ["O", 0.3191, 0.2914, 0.4067], ["Zn", 0.1699, 0.5709, 0.7379], ["Zn", 0.498, 0.0342, 0.7663], ["O", 0.381, 0.1281, 0.2914], ["Zn", 0.889, 0.547, 0.7804], ["O", 0.9407, 0.3438, 0.3605], ["O", 0.0324, 0.0021, 0.2574], ["Zn", 0.879, 0.5865, 0.2923], ["O", 0.5471, 0.7661, 0.5277], ["O", 0.2639, 0.4001, 0.626], ["O", 0.8793, 0.1148, 0.8318], ["Zn", 0.6375, 0.4327, 0.7099], ["Zn", 0.1677, 0.2866, 0.4512], ["O", 0.7149, 0.3151, 0.5552], ["Zn", 0.1492, 0.3558, 0.5667], ["Zn", 0.2195, 0.3568, 0.8064], ["O", 0.4094, 0.52, 0.8265], ["Zn", 0.0942, 0.9128, 0.2158], ["Zn", 0.4175, 0.9304, 0.8627], ["O", 0.4433, 0.9711, 0.7007], ["H", 0.644, 0.2076, 0.1807], ["H", 0.9137, 0.6435, 0.1937], ["H", 0.3149, 0.6372, 0.2126], ["H", 0.9116, 0.1401, 0.2547], ["H", 0.9925, 0.8381, 0.8624], ["H", 0.4767, 0.4922, 0.8357], ["H", 0.2293, 0.8876, 0.918], ["H", 0.3373, 0.6727, 0.8998]]}, "definitions": "The barrier for holes is the channel's valence edge less the insulator's, and that for electrons is the insulator's conduction edge less the channel's. By our own rule, the glass's valence edge passes over one filled level for every 20 anions, which in oxides usually puts it 0.2 to 0.7 eV under the highest, and with nitrogen can put it further. Its conduction edge passes over up to as many empty levels that are spread over fewer than ten atoms.", "run_times": ["r²SCAN and HSE06 on the channel in our DFT code, 2 runs (3 to 12 atoms): 8 to 30 s each on 16 vCPUs (AMD EPYC, Intel Xeon).", "melt, quench and vibrations of the glass with PET-MAD, 6 runs (134 atoms): 3,195 to 3,720 s each on 4 vCPUs (AMD EPYC).", "r²SCAN relaxation of the glass in our DFT code, 6 runs (134 atoms): 201 to 1,244 s each on 16 vCPUs (AMD EPYC).", "levels of the glass in our DFT code, once with HSE06 and twice with dielectric-dependent PBE0, 6 runs (134 atoms): 561 to 861 s each on 16 vCPUs (AMD EPYC).", "melt and quench of the film with PET-MAD, 16 runs (159 atoms): 2,853 to 3,255 s each on 4 vCPUs (AMD EPYC).", "relaxation of the sheet on the film with PET-MAD and D3, 16 runs (195 atoms): 641 to 997 s each on 4 vCPUs (AMD EPYC).", "r²SCAN+rVV10 relaxation of the stack in our DFT code, 16 runs (195 atoms): 71 to 270 s each on 16 vCPUs (AMD EPYC, Intel Xeon)."]}